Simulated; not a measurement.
{"formula": "RbNa7Co2O6", "space_group": "C2/m", "property": "dielectric response", "method": {"name": "r²SCAN finite displacements for the vibrations and the Born charges, by forces and Berry phases, and HSE06 perturbation theory for the electronic permittivity, at 0 K, in its magnetic order and averaged over that order's domains", "program": "dft", "known_error": "In our tests of this method on magnetic insulators in which HSE06 gave a value, most of them with a U, the electronic permittivity was typically 5% from the measured one (12 crystals, whose mean errors reached 10%), and the static one typically 7% (15, many measured at room temperature, whose mean errors reached 21%)."}, "notes": ["Perturbation theory here doesn't take r²SCAN with spin, so the electronic permittivity is HSE06's, on the same structure.", "The indices and the reflectance, at normal incidence, hold well below the gap and above the vibrations, and the polarisability is by Clausius and Mossotti's relation. A single permittivity is a mean over directions, and the single index and the reflectance follow from the mean electronic permittivity. The principal indices are listed lowest first, and the birefringence is their spread.", "Tensors have x along a and y in the plane of a and b, and a Born tensor is that of the atom at its site's listed position, with a row for each direction of the field. An element's sites are numbered in the structure's order.", "The listed frequencies are harmonic, at Γ and transverse, with each degenerate set given once. Stability away from Γ wasn't calculated.", "The remaining notes are on the crystal's structure and ground state.", "r²SCAN can choose the wrong magnetic order, or give one to a crystal that really has none."], "caution": "Some of these results are doubtful; see the notes after them.", "values": {"static_permittivity": 9.56, "electronic_permittivity": 2.96, "ionic_permittivity": 6.61, "refractive_index": 1.72, "principal_refractive_indices": [1.7, 1.707, 1.75], "birefringence": 0.05, "reflectance_below_the_gap": 0.07, "electronic_polarisability_Å3_per_formula_unit": 23.4, "static_permittivity_tensor": [[13.0, 0, -2.02], [0, 6.4, 0], [-2.02, 0, 9.25]], "electronic_permittivity_tensor": [[3.02, 0, -0.08], [0, 2.91, 0], [-0.08, 0, 2.93]], "born_charges_e": [{"site": "Rb", "mean": 1.18, "tensor": [[1.03, 0, 0.12], [0, 1.27, 0], [0.19, 0, 1.25]]}, {"site": "Na1", "mean": 0.94, "tensor": [[0.83, 0, -0.21], [0, 0.74, 0], [-0.06, 0, 1.25]]}, {"site": "Na2", "mean": 0.98, "tensor": [[1.12, 0, 0], [0, 1.02, 0], [0.01, 0, 0.79]]}, {"site": "Na3", "mean": 1.04, "tensor": [[1.02, 0, -0.08], [0, 1.02, 0], [0.05, 0, 1.07]]}, {"site": "Na4", "mean": 1.05, "tensor": [[1.09, 0, 0.08], [0, 1.03, 0], [-0.05, 0, 1.04]]}, {"site": "Co", "mean": 1.24, "tensor": [[3.03, 0, -0.8], [0, -1.14, 0], [-0.93, 0, 1.84]]}, {"site": "O1", "mean": -1.82, "tensor": [[-2.16, 0, 0.56], [0, -1.0, 0], [0.96, 0, -2.32]]}, {"site": "O2", "mean": -1.81, "tensor": [[-2.01, 0, -0.31], [0, -1.07, 0], [-0.32, 0, -2.36]]}, {"site": "O3", "mean": -1.73, "tensor": [[-3.02, 0, 0.59], [0, -0.88, 0], [0.21, 0, -1.31]]}], "infrared_active_frequencies_cm-1": [46, 50, 86, 101, 108, 123, 147, 168, 179, 183, 187, 199, 203, 238, 248, 271, 272, 287, 350, 363, 384, 491, 584, 616], "permittivity_that_each_adds": [1.55, 0.31, 0.3, 0.14, 0.08, 0.17, 0.67, 0.35, 0.21, 0.11, 0.01, 0.31, 0.42, 0.09, 0.23, 0.13, 0.1, 0.21, 0.06, 0.16, 0.41, 0.31, 0.25, 0.03], "other_optical_frequencies_cm-1": [75, 87, 132, 148, 166, 175, 181, 190, 191, 214, 222, 226, 247, 281, 296, 341, 350, 370, 521, 605, 643], "highest_polar_longitudinal_frequency_cm-1": 697}, "structure": {"cell": {"a": 10.603, "b": 4.408, "c": 10.611, "beta": 91.56}, "sites": [["Rb", "2a", 0, 0, 0], ["Na", "2d", 0, 0.5, 0.5], ["Na", "4i", 0.1408, 0, 0.7193], ["Na", "4i", 0.2326, 0, 0.4056], ["Na", "4i", 0.2738, 0, 0.1066], ["Co", "4i", 0.4153, 0, 0.7626], ["O", "4i", 0.3095, 0, 0.8934], ["O", "4i", 0.3213, 0, 0.6062], ["O", "4i", 0.4181, 0, 0.2736]], "relaxed_in": "r²SCAN", "starting_structure": "a measured one from the Crystallography Open Database"}, "ground_state": {"method": "r²SCAN", "program": "dft", "energy_above_hull_meV_per_atom": 0, "magnetic_order": "antiferromagnetic"}, "notes_on_the_results": {"notes": ["Of the 6.61 that the ions add to the mean permittivity, 1.55 comes from the vibration at 46 cm⁻¹ (kinetic energy 74% Rb) and 0.67 from that at 147 cm⁻¹ (79% Na and 14% O). The polar vibrations' mean frequency, weighted by what each adds and taken over inverse squares, is 81 cm⁻¹.", "The lowest optical vibration's kinetic energy is 74% Rb, and the highest one's 88% O and 12% Co.", "Where the gap without exact exchange is narrow or closed, as it is here, HSE06's electronic permittivity can be far off.", "The structure's symmetry forbids piezoelectricity.", "For comparison, the crystal was relaxed again and calculated wholly in PBEsol, with a U of 3.32 eV on Co. Its volume there is 0.7% larger. That gives a mean electronic permittivity of 3.45 and a static one of 10.9, with the lowest vibration at 44 cm⁻¹. That relaxation, and any run in PBEsol with phonons or Berry phases, count in this record's times, but not in its values.", "The remaining notes are on the crystal's structure and ground state.", "Without a U, the gap in r²SCAN of a compound with moments on an open d shell can be several times too narrow."]}, "run_times": {"this_property": ["r²SCAN finite-difference Γ-point phonons with their ground state (32 atoms, 60 k-points, spin-polarised): 4.2 h on 16 vCPUs (AMD EPYC).", "r²SCAN single point with Berry-phase polarisation, 49 runs (32 atoms, 140 k-points, spin-polarised): 4.8 to 21 min each on 16 vCPUs, summing to 7.0 h.", "HSE06 single point (32 atoms, 24 k-points, spin-polarised): 19 min on 16 vCPUs (AMD EPYC).", "HSE06 DFPT permittivity and Born charges with their ground state (32 atoms, 24 k-points, spin-polarised): 2.1 h on 32 vCPUs (AMD EPYC).", "PBEsol+U single point, 3 runs (32 atoms, spin-polarised): from 11 s (24 k-points) to 1.8 min (105 k-points) on 16 vCPUs, summing to 2.4 min.", "PBEsol+U search for the lowest filling of the orbitals (32 atoms, 8 k-points, spin-polarised, light settings): 61 s on 4 vCPUs (AMD EPYC).", "PBEsol+U relaxation (32 atoms, 24 k-points, spin-polarised, 9 steps): 3.7 min on 16 vCPUs (AMD EPYC).", "PBEsol+U single point with band energies, 2 runs (32 atoms, 105 k-points, spin-polarised): 90 s (bands at 23 k-points) and 2.0 min (bands at 117 k-points) on 16 vCPUs (Intel Xeon).", "PBEsol+U DFPT Γ-point phonons, permittivity and Born charges with their ground state (32 atoms, 60 k-points, 240-point k-mesh for the field's response in a reduced basis, spin-polarised): 74 min on 32 vCPUs (AMD EPYC).", "Together these used 294 vCPU-hours."]}}